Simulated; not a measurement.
{"formula": "C13H11ClO3", "space_group": "P2_1", "property": "Bader charges", "method": {"name": "r²SCAN+rVV10, with Bader's analysis of the density", "program": "our DFT code", "known_error": "In our tests on over 100 crystals, our DFT code's and VASP's mean charges of an element differed by 0.01 e in the median, and by about 0.3 e at most, in perchlorates, where our DFT code's match a calculation with all the electrons."}, "notes": ["Sites are numbered by element in the order of the structure's list, and are given only where an element's atoms differ by 0.05 e or more.", "A Bader charge is not an oxidation state: in a salt it's usually smaller, and in an alloy it also counts how the atoms share the space.", "Our own script averages the atoms' charges, and gives any maximum of the density on a bond between two like atoms of a non-metal or metalloid to those atoms.", "The remaining notes are on the crystal's structure and ground state.", "In a crystal of molecules, the gap in r²SCAN+rVV10 was typically 35 to 45% narrower than by G₀W₀ in our tests."], "values": {"mean_charges_e": {"C": 0.22, "H": 0.07, "O": -1.12, "Cl": -0.25}, "charges_of_unlike_sites_e": {"C1": 1.0, "C2": -0.03, "C3": -0.03, "C4": 0.01, "C5": 1.0, "C6": -0.04, "C7": 0.02, "C8": 0.44, "C9": 0.03, "C10": -0.03, "C11": -0.02, "C12": 0.45, "C13": 0.02, "H1": 0.09, "H2": 0.08, "H3": 0.07, "H4": 0.07, "H5": 0.07, "H6": 0.04, "H7": 0.07, "H8": 0.1, "H9": 0.07, "H10": 0.09, "H11": 0.08, "O1": -1.07, "O2": -1.2, "O3": -1.1}, "mean_basin_volumes_Å3": {"C": 9.3, "H": 6.2, "O": 15.1, "Cl": 29.6}}, "structure": {"cell": {"a": 5.863, "b": 5.088, "c": 18.035, "beta": 94.36}, "sites": [["C", "2a", 0.0014, 0, 0.3207], ["C", "2a", 0.0147, 0.6554, 0.1294], ["C", "2a", 0.0588, 0.3449, 0.2323], ["C", "2a", 0.0878, 0.8566, 0.0852], ["C", "2a", 0.0909, 0.878, 0.3944], ["C", "2a", 0.1463, 0.2095, 0.2928], ["C", "2a", 0.1541, 0.5531, 0.1897], ["C", "2a", 0.2732, 0.1992, 0.4657], ["C", "2a", 0.3066, 0.9577, 0.1009], ["C", "2a", 0.3744, 0.6608, 0.2033], ["C", "2a", 0.3808, 0.2468, 0.3318], ["C", "2a", 0.4164, 0.098, 0.4048], ["C", "2a", 0.45, 0.8611, 0.1593], ["H", "2a", 0.0222, 0.4332, 0.9607], ["H", "2a", 0.0013, 0.6953, 0.4054], ["H", "2a", 0.1135, 0.7863, 0.7879], ["H", "2a", 0.1551, 0.0739, 0.8829], ["H", "2a", 0.2469, 0.4109, 0.4641], ["H", "2a", 0.3463, 0.1404, 0.5209], ["H", "2a", 0.415, 0.4542, 0.3434], ["H", "2a", 0.3809, 0.4424, 0.8285], ["H", "2a", 0.4021, 0.5834, 0.5776], ["H", "2a", 0.491, 0.593, 0.2483], ["H", "2a", 0.5094, 0.1775, 0.2953], ["O", "2a", 0.0566, 0.0679, 0.4508], ["O", "2a", 0.182, 0.4258, 0.7089], ["O", "2a", 0.3273, 0.834, 0.3958], ["Cl", "2a", 0.4047, 0.2105, 0.0473]], "relaxed_in": "r²SCAN+rVV10", "starting_structure": "a measured one from the Crystallography Open Database"}, "ground_state": {"method": "r²SCAN+rVV10", "program": "our DFT code", "energy_above_hull_meV_per_atom": 268, "magnetic_order": "none"}, "run_times": {"this_property": ["Our DFT code, r²SCAN+rVV10 single point with Bader charges (56 atoms, 84 k-points): 37 s on 16 vCPUs (AMD EPYC)."]}}